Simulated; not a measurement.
{"formula": "Tl3BS3", "space_group": "P2_1/m", "property": "point defect", "of": {"defect": "Pb on Tl's site", "site": ["Tl", "4f", 0.2772, 0.5517, 0.6728]}, "method": {"name": "r²SCAN supercell at one k-point, searched from several starting structures in PBEsol, corrected for its size, and set against HSE06's band edges", "program": "VASP 6.6.1, with our DFT code for the band edges and the permittivity, and pydefect 0.10.1 for the correction"}, "notes": ["Only the nearest neighbours are listed, so longer bonds may be left out.", "The remaining notes are on the crystal's structure and ground state.", "The gap in r²SCAN is typically 20 to 30% too narrow, by our tests.", "With spin–orbit coupling a gap in r²SCAN is usually too narrow, so it needn't be nearer the real one than the gap without."], "caution": "Some of these results are doubtful; see the notes after them.", "values": {"host_band_gap_eV": 1.76, "stable_charges": [1, 0], "transition_levels": [{"charges": "+1/0", "above_valence_band_eV": 1.75, "below_conduction_band_eV": 0.01, "kind": "shallow donor"}], "formation_energy_with_fermi_level_at_valence_band_top_eV": {"+1": -0.57, "0": 1.18}, "formation_energy_with_fermi_level_in_mid_gap_eV": 0.31, "growth_for_these_energies": {"favours_the_defect": "most", "chemical_potentials_from_elements_at_0_K_eV": {"Pb": -0.4, "Tl": -0.19}, "in_equilibrium_with": ["solid Tl₂S from the Materials Project", "solid PbS from the Materials Project", "solid Tl₄B₉S₉ (structure by analogy)"]}}, "structure": {"cell": {"a": 5.581, "b": 9.807, "c": 6.716, "beta": 97.71}, "sites": [["Tl", "2e", 0.1675, 0.25, 0.0168], ["Tl", "4f", 0.2772, 0.5517, 0.6728], ["B", "2e", 0.6102, 0.25, 0.7393], ["S", "2e", 0.3252, 0.25, 0.5713], ["S", "4f", 0.2497, 0.5881, 0.178]], "relaxed_in": "r²SCAN", "starting_structure": "a measured one from the Crystallography Open Database"}, "ground_state": {"method": "r²SCAN", "program": "our DFT code", "energy_above_hull_meV_per_atom": 0, "magnetic_order": "none"}, "notes_on_the_results": {"notes": ["Charges from +1 to −1 were calculated, in a supercell of 56 atoms whose images lie 11.9 Å apart. There, at one mean-value k-point, away from Γ, VASP relaxed 13 defect structures with PBEsol, and then, with r²SCAN, the best at each charge that the defect held. A relaxation stops, often at its first step in the second functional, once it is predicted to gain under 4 meV more in the first or 8 meV in the second, and that gain is counted. One that runs out of steps may have up to 50 meV left. The size correction (after Kumagai and Oba) uses a static permittivity of 22 to 26 by axis. Of two sites it is on the one that is lowest at a charge of +1, by 0.03 eV in PBEsol. Its other charges were started only there, and on another site its levels may differ.", "Aligned by the mean electrostatic potential, HSE06's valence-band top lies 0.18 eV below r²SCAN's, and its conduction-band bottom 0.07 eV above r²SCAN's, whose gap is 1.52 eV with the supercell's settings. These values leave out spin–orbit coupling, which narrows the ground state's gap by 0.13 eV. Unless it is said below, a deep level stays put while those edges move, so its depth changes by that edge's shift.", "The level (+1/0) is shallow: no deeper state of its electron was found by a search that began in PBEsol, and a hydrogen-like model with a calculated band mass of 0.34 free-electron masses binds it by under 0.01 eV.", "At a charge of +1, it has 6 S at 2.77 to 3.62 Å and 2 B at 3.25 Å, where Tl had 6 S at 3.02 to 3.52 Å and 2 B at 3.50 Å, and lies 0.3 Å off the site.", "Spin–orbit coupling is left out, and could move a level in the 6p shell of Pb by half an eV or more, though hardly one in its 6s shell. At a charge of −1 the extra electrons spread widely from each of the search's usual starting structures that settled in PBEsol, whose conduction band lies too low. So four distorted starting structures were relaxed again at a k-point where that band lies 0.45 eV higher. The lowest structure that kept those electrons localised gave no such state back at the usual k-point, with its atoms held. A DX centre isn't ruled out.", "These further numbers aren't settled. A state at a charge of −1 isn't counted, since a carrier is too loosely held for this method to be trusted on its energy. If it is counted, then by r²SCAN's own states, at +1, 0 and −1, (+1/−1) lies 0.01 eV below the conduction-band bottom. A carrier in a wide orbital is counted from its band edge there, and moves with it from r²SCAN to HSE06. The energy of so spread an electron depends on the cell. At its one k-point, the perfect crystal's lowest empty level lies 0.17 eV above the conduction-band bottom.", "With the Fermi level less than 0.57 eV above the valence-band top its energy is below zero, so it would form until it had pushed the Fermi level back."], "on_the_method": {"known_error": "Twenty donors' levels were 0.15 eV from measured ones on average, but the seven deeper than 0.1 eV were 0.4 off and the worst 1.4; formation energies were 0.5 eV off for Schottky and Frenkel pairs, nearly all in halides, and a like calculation of neutral oxygen vacancies was 0.8 eV off."}}, "run_times": {"this_property": ["Our DFT code, r²SCAN single point (14 atoms, 36 k-points): 4 s on 4 vCPUs (AMD EPYC).", "Our DFT code, r²SCAN single point (14 atoms, 120 k-points): 9 s on 16 vCPUs (Intel Xeon).", "Our DFT code, HSE06 single point with band energies (14 atoms, 32 k-points, bands at 6 k-points): 3.9 min on 16 vCPUs (Intel Xeon).", "Our DFT code, r²SCAN single point with band energies (14 atoms, 72 k-points, bands at 4 k-points): 10 s on 4 vCPUs (AMD EPYC).", "Our DFT code, r²SCAN DFPT Γ-point phonons, permittivity and Born charges with their ground state (14 atoms, 40 k-points, further k-points of its own for the field's response): 85 s on 16 vCPUs (AMD EPYC).", "Our DFT code, r²SCAN DFPT Γ-point phonons with their ground state (14 atoms, 168 k-points): 70 s on 16 vCPUs (AMD EPYC).", "pydefect, finite-size charge corrections, 13 runs: 1 to 3 s each on 4 vCPUs (AMD EPYC), summing to 32 s.", "Its runs, timed or not, include those on the perfect crystal, and any on an element, but not those behind its hull of competing phases."]}}